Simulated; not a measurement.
{"formula": "Ba3CoNb2O9", "space_group": "P-3m1", "property": "shifts of the vibrations at Γ with pressure", "method": {"name": "harmonic modes at Γ, from force constants by displacements in r²SCAN+U, in cells with 2% less and more volume, with the shape and atoms relaxed, in the same magnetic order", "program": "The DFT code, with our own scripts for the modes and their slopes", "known_error": "We haven't tested a magnet's slopes against measurement, but in 14 insulators without moments, half of 62 measured slopes, all under 10 cm⁻¹ per GPa, were met within 0.4."}, "notes": ["A Grüneisen parameter is −d ln ν/d ln V, and a slope is that times the frequency over the bulk modulus, both at zero pressure and 0 K.", "In our tests, two codes' Grüneisen parameters differed by up to 0.15 for lines above 170 cm⁻¹, and mostly by up to 0.4 for those from 90 to 150, and none under 90 was compared. For a line near 90 cm⁻¹ that pressure softens fast, they were −5.9 and −4.4.", "Polar modes are taken at their transverse frequencies.", "The magnetic order lowers the symmetry, and so splits some lines. Their means are given.", "The remaining notes are on the crystal's structure and ground state.", "In our tests on oxides, the gap in r²SCAN with a U missed measured ones by 0.5 eV on average, and was about as often too wide as too narrow.", "r²SCAN+U can choose the wrong magnetic order, or give one to a crystal that really has none."], "values": {"highest_mode_slope_cm-1_per_GPa": 6.2, "highest_mode_gruneisen_parameter": 1.16, "least_gruneisen_parameter_of_modes_from_50_cm-1": 0.46, "modes": [{"frequency_cm-1": 98, "symmetry": "A2u", "allowed_in": "infrared", "gruneisen_parameter": 2.6, "slope_cm-1_per_GPa": 1.7, "kinetic_energy_and_motion": "Ba 93%"}, {"frequency_cm-1": 99, "symmetry": "Eg", "allowed_in": "Raman", "gruneisen_parameter": 2.2, "slope_cm-1_per_GPa": 1.5, "kinetic_energy_and_motion": "Ba 93%"}, {"frequency_cm-1": 102, "symmetry": "A1g", "allowed_in": "Raman", "gruneisen_parameter": 2.4, "slope_cm-1_per_GPa": 1.7, "kinetic_energy_and_motion": "Ba 94%"}, {"frequency_cm-1": 110, "symmetry": "Eu", "allowed_in": "infrared", "gruneisen_parameter": 2.2, "slope_cm-1_per_GPa": 1.7, "kinetic_energy_and_motion": "Ba 95%"}, {"frequency_cm-1": 136, "symmetry": "Eu", "allowed_in": "infrared", "gruneisen_parameter": 3.2, "slope_cm-1_per_GPa": 2.9, "kinetic_energy_and_motion": "Ba 48%, O 29%"}, {"frequency_cm-1": 137, "symmetry": "A2u", "allowed_in": "infrared", "gruneisen_parameter": 2.9, "slope_cm-1_per_GPa": 2.7, "kinetic_energy_and_motion": "Ba 48%, O 26%, Nb 19%"}, {"frequency_cm-1": 155, "symmetry": "Eu", "allowed_in": "infrared", "gruneisen_parameter": 3.0, "slope_cm-1_per_GPa": 3.1, "kinetic_energy_and_motion": "O 85%"}, {"frequency_cm-1": 169, "symmetry": "A1u", "allowed_in": "neither Raman nor infrared", "gruneisen_parameter": 1.1, "slope_cm-1_per_GPa": 1.3, "kinetic_energy_and_motion": "O 100%"}, {"frequency_cm-1": 169, "symmetry": "Eg", "allowed_in": "Raman", "gruneisen_parameter": 1.9, "slope_cm-1_per_GPa": 2.2, "kinetic_energy_and_motion": "O 72%, Nb 23%"}, {"frequency_cm-1": 176, "symmetry": "A2g", "allowed_in": "neither Raman nor infrared", "gruneisen_parameter": 0.72, "slope_cm-1_per_GPa": 0.9, "kinetic_energy_and_motion": "O 100%"}, {"frequency_cm-1": 192, "symmetry": "A2u", "allowed_in": "infrared", "gruneisen_parameter": 4.17, "slope_cm-1_per_GPa": 5.4, "kinetic_energy_and_motion": "Co 76%, O 22%"}, {"frequency_cm-1": 197, "symmetry": "Eu", "allowed_in": "infrared", "gruneisen_parameter": 3.59, "slope_cm-1_per_GPa": 4.8, "kinetic_energy_and_motion": "O 68%, Nb 24%"}, {"frequency_cm-1": 231, "symmetry": "Eu", "allowed_in": "infrared", "gruneisen_parameter": 2.58, "slope_cm-1_per_GPa": 4.0, "kinetic_energy_and_motion": "Co 62%, Nb 21%, O 15%"}, {"frequency_cm-1": 262, "symmetry": "A1u", "allowed_in": "neither Raman nor infrared", "gruneisen_parameter": 0.68, "slope_cm-1_per_GPa": 1.2, "kinetic_energy_and_motion": "O 100%"}, {"frequency_cm-1": 263, "symmetry": "Eu", "allowed_in": "infrared", "gruneisen_parameter": 0.86, "slope_cm-1_per_GPa": 1.5, "kinetic_energy_and_motion": "O 91%"}, {"frequency_cm-1": 266, "symmetry": "A1g", "allowed_in": "Raman", "gruneisen_parameter": 1.47, "slope_cm-1_per_GPa": 2.7, "kinetic_energy_and_motion": "Nb 74%, O 21%"}, {"frequency_cm-1": 290, "symmetry": "Eg", "allowed_in": "Raman", "gruneisen_parameter": 0.72, "slope_cm-1_per_GPa": 1.4, "kinetic_energy_and_motion": "Nb 51%, O 48%"}, {"frequency_cm-1": 302, "symmetry": "A2u", "allowed_in": "infrared", "gruneisen_parameter": 0.47, "slope_cm-1_per_GPa": 1.0, "kinetic_energy_and_motion": "Nb 49%, O 40%"}, {"frequency_cm-1": 376, "symmetry": "Eg", "allowed_in": "Raman", "gruneisen_parameter": 0.49, "slope_cm-1_per_GPa": 1.2, "kinetic_energy_and_motion": "O 89%"}, {"frequency_cm-1": 401, "symmetry": "Eu", "allowed_in": "infrared", "gruneisen_parameter": 0.56, "slope_cm-1_per_GPa": 1.5, "kinetic_energy_and_motion": "O 100%"}, {"frequency_cm-1": 424, "symmetry": "A2u", "allowed_in": "infrared", "gruneisen_parameter": 0.64, "slope_cm-1_per_GPa": 1.9, "kinetic_energy_and_motion": "O 98%"}, {"frequency_cm-1": 428, "symmetry": "A1g", "allowed_in": "Raman", "gruneisen_parameter": 0.46, "slope_cm-1_per_GPa": 1.3, "kinetic_energy_and_motion": "O 84%"}, {"frequency_cm-1": 484, "symmetry": "Eu", "allowed_in": "infrared", "gruneisen_parameter": 1.81, "slope_cm-1_per_GPa": 5.9, "kinetic_energy_and_motion": "O 99%; stretches Nb–O"}, {"frequency_cm-1": 536, "symmetry": "Eg", "allowed_in": "Raman", "gruneisen_parameter": 1.79, "slope_cm-1_per_GPa": 6.5, "kinetic_energy_and_motion": "O 89%; stretches Nb–O"}, {"frequency_cm-1": 538, "symmetry": "A2u", "allowed_in": "infrared", "gruneisen_parameter": 1.77, "slope_cm-1_per_GPa": 6.5, "kinetic_energy_and_motion": "O 95%; stretches Nb–O"}, {"frequency_cm-1": 595, "symmetry": "Eu", "allowed_in": "infrared", "gruneisen_parameter": 1.59, "slope_cm-1_per_GPa": 6.4, "kinetic_energy_and_motion": "O 93%; stretches Nb–O"}, {"frequency_cm-1": 780, "symmetry": "A1g", "allowed_in": "Raman", "gruneisen_parameter": 0.97, "slope_cm-1_per_GPa": 5.1, "kinetic_energy_and_motion": "O 94%; stretches Nb–O"}, {"frequency_cm-1": 785, "symmetry": "A2u", "allowed_in": "infrared", "gruneisen_parameter": 1.16, "slope_cm-1_per_GPa": 6.2, "kinetic_energy_and_motion": "O 100%; stretches Nb–O"}], "bulk_modulus_GPa": 147, "percent_change_of_axes_for_1_percent_of_volume": {"a": 0.34, "c": 0.32}}, "structure": {"cell": {"a": 5.783, "c": 7.114}, "sites": [["Ba", "1a", 0, 0, 0], ["Ba", "2d", "1/3", "2/3", 0.3357], ["Co", "1b", 0, 0, 0.5], ["Nb", "2d", "1/3", "2/3", 0.8227], ["O", "3e", 0.5, 0, 0], ["O", "6i", 0.1722, 0.8278, 0.6753]], "relaxed_in": "r²SCAN+U (U = 2.3 eV on Co)", "starting_structure": "a calculated one from the Materials Project"}, "ground_state": {"method": "r²SCAN+U", "program": "dft", "energy_above_hull_meV_per_atom": 0, "magnetic_order": "antiferromagnetic"}, "notes_on_the_results": {"notes": ["A separate calculation of its harmonic spectrum, by frozen waves, found no imaginary mode at its own wavevectors."]}, "run_times": {"this_property": ["r²SCAN+U relaxation in a fixed cell, 7 runs (30 atoms, 96 k-points, spin-polarised): from 37 s (3 steps) to 73 s (5 steps) on 16 vCPUs (AMD EPYC), summing to 6.7 min.", "r²SCAN+U finite-difference Γ-point phonons with their ground state, 3 runs (30 atoms, 36 k-points, spin-polarised): 13 to 16 min each on 16 vCPUs (AMD EPYC), summing to 43 min.", "Together these used 13 vCPU-hours."]}}